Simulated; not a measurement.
{"formula": "LaAuAl6", "space_group": "P4/mmm", "property": "Mössbauer parameters", "of": {"nucleus": "197Au"}, "method": {"name": "r²SCAN", "program": "dft", "known_error": "Those of linear gold(I) were 11 to 38% too small, and those of square-planar gold(III) up to 1.9 mm/s off, most of all where the measured one is near zero."}, "notes": ["Spin–orbit coupling is left out, which can move the gradients at and beside Au. In our tests it moved some heavy elements' by next to nothing, and Bi's in Bi₂Se₃ by over half.", "The line was fitted to shifts from −1.47 to +2.45 mm/s, so one outside that range may be further off."], "values": {"sites": {"Au": {"isomer_shift_mm_per_s": null, "quadrupole_splitting_mm_per_s": 1.23, "Vzz_1e21_V_per_m2": 11.6, "asymmetry": 0, "Vzz_axis": "along c"}}}, "structure": {"cell": {"a": 4.397, "c": 8.31}, "sites": [["La", "1a", 0, 0, 0], ["Au", "1b", 0, 0, 0.5], ["Al", "2h", 0.5, 0.5, 0.1517], ["Al", "4i", 0, 0.5, 0.3285]], "relaxed_in": "r²SCAN", "starting_structure": "a calculated one from the Alexandria database"}, "ground_state": {"method": "r²SCAN", "program": "dft", "energy_above_hull_meV_per_atom": 33, "magnetic_order": "none"}, "notes_on_the_results": {"notes": ["The parameters are for atoms at rest. Velocities are for the γ ray of 77.3 keV. The splitting has the sign of eQVzz, for the ground level's tabulated quadrupole moment Q of +547 mb (Stone, IAEA, INDC(NDS)-0833, 2021).", "At Au the isomer shift comes out as +4.83 mm/s.", "By Löwdin's projections in the DFT code, Au's d orbitals hold 9.49 electrons, and dxy + dx²−y² − (dxz + dyz)/2 − dz² is −0.03, with z along the axis of Vzz. These counts move charge from anions to cations, so they compare only between sites with like neighbours, and to about 0.03 electron. A positive imbalance makes Vzz more positive, but uneven p orbitals, which aren't counted, often outweigh it.", "The isomer shift is against a source in Pt, from the density at the nucleus by a straight line that is fitted to the measured shifts of 12 sites. It misses those by nearly a fifth of their range, so the shift isn't given as a value."]}, "run_times": {"this_property": ["r²SCAN single point with electric field gradients (8 atoms, 2,366 k-points): 55 s on 4 vCPUs (Intel Xeon).", "r²SCAN single point with electric field gradients on a coarser k-mesh as a check (8 atoms, 1,152 k-points): 24 s on 4 vCPUs (Intel Xeon).", "r²SCAN single point (8 atoms, 512 k-points): 14 s on 4 vCPUs (AMD EPYC).", "Together these used 6.2 vCPU-minutes."]}}